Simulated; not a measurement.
{"formula": "Y2PdSn", "space_group": "Amm2", "property": "relaxed structure and formation energy", "method": {"name": "r²SCAN", "program": "dft", "known_error": "On alloys and other crystals with few anions or none in our tests, it missed measured formation enthalpies by 0.05 eV per atom and volumes by 1.5% on average. Its competing phases and elements may have used any of our builds. Put on one zero, their energies agreed within 0.13 meV per atom in nine of ten, but about one magnetic run in fifty ended in another state."}, "notes": ["A learned potential took the relaxation's first steps, and DFT finished it. No distortion of lower symmetry was looked for, except any that an order of spins or orbitals brings, so the crystal may be unstable against one.", "The values with spin–orbit coupling rest on a further run, with no atom moved. All the others leave it out.", "The hull is built from a list of measured and predicted phases of these elements, in the same method. Most of those were relaxed by a learned potential and then loosely by DFT, which in a few left the potential's cell as it was.", "In our tests the cohesive energies of 22 transition metals missed by 0.4 eV per atom on average, and a compound carries its elements' errors in proportion.", "The states at the Fermi level are averaged over about 0.1 eV.", "A label such as Y1 counts that element's sites, in the structure's order.", "The formation energy is relative to hcp Y (ferromagnetic in r²SCAN, unlike the real metal; the moments lower that metal by about 40 meV per Y atom), fcc Pd (ferromagnetic in r²SCAN, unlike the real metal; the moments lower that metal by about 10 meV per Pd atom) and grey Sn.", "r²SCAN puts grey tin, the reference for Sn, about 0.1 eV per atom too far below white tin, the metal (against the real difference in Mehl et al., arXiv:2010.07168). So a metal's formation energy can be about 0.1 eV too high for each Sn atom, as our fit to measured intermetallics also finds, with a wide scatter. That changes its energy above the hull only where elemental Sn is a competing phase."], "caution": "Some of these results are doubtful; see the notes after them.", "structure": {"cell": {"a": 4.458, "b": 4.024, "c": 11.222}, "sites": [["Y", "2a", 0, 0, 0], ["Y", "2b", 0.5, 0, 0.2843], ["Pd", "2a", 0, 0, 0.7289], ["Sn", "2b", 0.5, 0, 0.5655]], "relaxed_in": "r²SCAN", "before_relaxation": {"source": "a calculated one from the Open Quantum Materials Database", "space_group": "Amm2", "cell": {"a": 4.398, "b": 4.069, "c": 11.224}, "sites": [["Y", "2a", 0, 0, 0], ["Y", "2b", 0.5, 0, 0.2864], ["Pd", "2a", 0, 0, 0.7321], ["Sn", "2b", 0.5, 0, 0.5673]]}}, "values": {"formation_energy_eV_per_atom": -0.86, "energy_above_hull_meV_per_atom": 60, "cohesive_energy_eV_per_atom": 4.76, "band_gap_eV": 0.0, "states_at_fermi_level_per_eV_per_atom": 0.48, "unenhanced_sommerfeld_coefficient_mJ_per_K2_per_mol_of_atoms": 1.14, "density_g_per_cm3": 6.65, "volume_Å3_per_atom": 25.16, "magnetic_order": "none", "formation_energy_with_spin_orbit_eV_per_atom": -0.861, "band_gap_with_spin_orbit_eV": 0.0, "states_at_fermi_level_with_spin_orbit_per_eV_per_atom": 0.48, "dimensions_of_bonding": 3, "is_polar": true, "nearest_neighbours_Å": {"Pd–Sn": 2.89, "Y–Pd": 3.04}, "neighbours": {"Y1": "3 Pd (1 at 3.04 and 2 at 3.26 Å), 4 Sn at 3.09 Å and 6 Y (4 at 3.86 and 2 at 3.89 Å)", "Y2": "4 Pd at 3.07 Å, 3 Sn (1 at 3.16 and 2 at 3.17 Å) and 6 Y (4 at 3.86 and 2 at 3.89 Å)", "Pd": "2 Sn at 2.89 Å and 7 Y (1 at 3.04, 4 at 3.07 and 2 at 3.26 Å)", "Sn": "2 Pd at 2.89 Å and 7 Y (4 at 3.09, 1 at 3.16 and 2 at 3.17 Å)"}, "lowest_mixture_of_other_formulas": [{"formula": "Y2Pd2Sn", "space_group": "P4/mbm", "share_of_atoms": 0.5, "formation_energy_eV_per_atom": -0.963, "structure_is_by_analogy": true}, {"formula": "Y5Sn3", "space_group": "P6_3/mcm", "share_of_atoms": 0.4, "formation_energy_eV_per_atom": -0.866, "structure_is_from": "the Materials Project"}, {"formula": "YPd", "space_group": "Cmcm", "share_of_atoms": 0.1, "formation_energy_eV_per_atom": -0.921, "structure_is_from": "the Materials Project"}], "energy_above_that_mixture_meV_per_atom": 60}, "notes_on_the_results": {"notes": ["Another structure of this formula, one from Alexandria in space group P2_1/m, lies 43 meV per atom below the crystal. That structure has a formation energy of −0.903 eV per atom and 25.3 Å³ per atom, and is listed with 8 atoms in its primitive cell. On its own mesh of k-points, that structure's gap is zero in r²SCAN.", "No lower state came from starting with parallel spins."]}, "run_times": {"relaxation_and_ground_state": ["The learned potential PET-MAD, first guess at the structure, which DFT may not use (4 atoms): 10 s on 4 vCPUs (AMD EPYC).", "r²SCAN single point, 4 runs (4 atoms): from 14 s to 18 s (both of those: 320 k-points, spin-polarised, light settings) on 4 vCPUs (Intel Xeon), summing to 62 s.", "r²SCAN relaxation (4 atoms, 420 k-points, 5 steps): 24 s on 4 vCPUs (Intel Xeon).", "r²SCAN relaxation (4 atoms, 2,112 k-points, 5 steps): 16 s on 16 vCPUs (AMD EPYC).", "r²SCAN single point with band energies (4 atoms, 480 k-points, bands at 358 k-points): 22 s on 4 vCPUs (Intel Xeon).", "r²SCAN single point with density of states (4 atoms, 1,500 k-points): 38 s on 4 vCPUs (Intel Xeon).", "r²SCAN+SOC single point with density of states (4 atoms, 1,500 k-points): 24 s on 16 vCPUs (AMD EPYC).", "Together these used 21 vCPU-minutes."]}}